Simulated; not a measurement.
{"formula": "RbHg2F8", "space_group": "C2/m", "property": "plasma frequency and Fermi velocity", "method": {"name": "r²SCAN+rVV10", "program": "The DFT code and BoltzTraP2 26.3.1", "known_error": "In our tests on 28 metals, its plasma frequencies missed the measured ones by 13% in the median and were mostly too high, most of all in the magnets Fe and FeSn, at 1.7 and 2.6 times the measured."}, "notes": ["BoltzTraP2 interpolated the bands from 792 irreducible k-points. The sums over the Fermi surface are at 300 K, without spin–orbit coupling. The plasma frequency is Drude's, unscreened. All electrons are taken to have one mean free path λ, which isn't calculated. Correlations that make electrons heavier are left out.", "These are the figures of the magnetic order that is given, and can change much with that order.", "The remaining notes are on the crystal's structure and ground state.", "Without a U, r²SCAN+rVV10 can turn an insulating oxide or halide with moments into a metal.", "r²SCAN+rVV10 can give a metal moments that are too large, or that the real one lacks, and can choose the wrong order."], "caution": "Some of these results are doubtful; see the notes after them.", "structure": {"cell": {"a": 10.035, "b": 8.284, "c": 5.016, "beta": 102.4}, "sites": [["Rb", "2a", 0, 0, 0], ["Hg", "4i", 0.3626, 0, 0.7012], ["F", "4i", 0.1612, 0, 0.6228], ["F", "4i", 0.4309, 0, 0.2256], ["F", "8j", 0.1342, 0.2636, 0.2827]], "relaxed_in": "r²SCAN+rVV10", "starting_structure": "a calculated one from the Alexandria database"}, "values": {"plasma_frequency_eV": 0.42, "rms_fermi_velocity_1e5_m_per_s": 0.37, "resistivity_times_mean_free_path_1e-16_ohm_m2": 115, "lowest_plasma_frequency_eV": 0.18, "highest_plasma_frequency_eV": 0.51, "resistivity_times_mean_free_path_along_best_axis_1e-16_ohm_m2": 77.9, "resistivity_times_mean_free_path_along_worst_axis_1e-16_ohm_m2": 447, "spin_polarisation_of_current_percent": 100}, "ground_state": {"method": "r²SCAN+rVV10", "program": "dft", "energy_above_hull_meV_per_atom": 69, "magnetic_order": "ferromagnetic", "kind_of_order_is_decided_in_this_method": false}, "notes_on_the_results": {"notes": ["The plasma frequency is 0.51 eV along b, 0.50 normal to the bc plane and 0.18 along c, with a root mean square of 0.42.", "The resistivity times λ is 77.9 × 10⁻¹⁶ Ω m² along b, 91.7 normal to the bc plane and 447 along c, with a harmonic mean of 115.", "The mean plasma frequency is 0.42 eV for the majority spin and 0.00 eV for the minority spin, which add in squares. In these sums the two spins have 0.91 and 0.00 states per eV and atom. With one relaxation time, the current's spin polarisation is 100%, in favour of the majority spin.", "A plasma frequency under 0.2 eV may be mostly the k-mesh's noise.", "The remaining notes are on the crystal's structure and ground state.", "The crystal's strongest bonds, judged by their lengths, formed layers before its relaxation, and now form a three-dimensional network.", "The crystal lies 69 meV per atom above another structure of this formula, one built by analogy with a form of RbCe₂F₈, in space group P-1.", "The magnetic order is undecided, since the lowest states are too close to rank with confidence.", "The ground state's Fermi level lies about 0.2 eV above a gap of about 1.2 eV, with 1 electron between them for every 11 atoms."]}, "run_times": {"this_property": ["r²SCAN+rVV10 single point with band energies, 5 runs (11 atoms, 480 k-points, spin-polarised): from 23 s (bands at 320 k-points) to 2.6 min (bands at 306 k-points) on 16 vCPUs, summing to 6.6 min.", "BoltzTraP2, band interpolation and Boltzmann transport, 3 runs (11 atoms, 3 bands): from 2 s (113 irreducible k-points) to 4 s (792 irreducible k-points) on 4 vCPUs (Intel Xeon), summing to 9 s.", "Together these used 1.8 vCPU-hours."]}}